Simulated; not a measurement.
{"formula": "Zr3Pd4Bi2Sb2", "space_group": "I-42m", "property": "band gap under pressure", "method": {"name": "r²SCAN, from cells of slightly less and more volume with the shape and atoms relaxed, at 0 K", "program": "dft", "known_error": "In our tests of r²SCAN on nine mostly stiff crystals without moments, the gap's dE/d ln V was on average 1.0 eV from the measured one and its dE/dP 7 meV per GPa, though a soft crystal's error per GPa can be many times that."}, "notes": ["The slopes leave out spin–orbit coupling, which can change them."], "caution": "The crystal's structure or ground state is in some doubt; see the notes after the results.", "values": {"gap_slope_with_pressure_meV_per_GPa": 12.1, "gap_slope_with_log_volume_eV": -1.28, "least_direct_gap_slope_with_log_volume_eV": -1.01, "hydrostatic_bulk_modulus_GPa": 106}, "structure": {"cell": {"a": 6.44, "c": 12.498}, "sites": [["Zr", "2a", 0, 0, 0], ["Zr", "4d", 0, 0.5, 0.25], ["Pd", "8i", 0.2362, 0.2362, 0.1255], ["Bi", "4e", 0, 0, 0.2669], ["Sb", "4c", 0, 0.5, 0]], "relaxed_in": "r²SCAN", "starting_structure": "a calculated one from the Open Quantum Materials Database"}, "ground_state": {"method": "r²SCAN", "program": "dft", "energy_above_hull_meV_per_atom": 10, "band_gap_eV": 0.74, "band_gap_with_spin_orbit_eV": 0.67, "magnetic_order": "none"}, "notes_on_the_results": {"notes": ["With 2% less and more volume (steps of 0.02 in ln V), and the shape and atoms relaxed, the pressure changes by +2.22 and −2.01 GPa, which is a bulk modulus of 106 GPa. Each 1% of volume changes a by 0.34% and c by 0.33%.", "The r²SCAN gap changes by +25 meV when squeezed and by −26 meV when stretched, so dE/d ln V is −1.28 eV and dE/dP is 12.1 meV per GPa.", "The least direct gap changes by +20 meV when squeezed and by −21 meV when stretched, so its dE/d ln V is −1.01 eV and its dE/dP is 9.5 meV per GPa.", "The remaining notes are on the crystal's structure and ground state.", "Without spin–orbit coupling, a narrow gap in r²SCAN of a compound of Sb, Te, Hg or Tl can be too wide as well as too narrow."]}, "run_times": {"this_property": ["r²SCAN relaxation in a fixed cell, 5 runs (11 atoms, 147 k-points): from 6 s (2 steps) to 14 s (4 steps) on 16 vCPUs, summing to 47 s.", "r²SCAN single point with band energies, 3 runs (11 atoms, 5×5×5 k-mesh, bands at 33 k-points): 18 to 39 s each on 4 vCPUs, summing to 76 s.", "Together these used 18 vCPU-minutes."]}}